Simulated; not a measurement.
{"material": "Mg₃La on ZnO(10-10)", "family": "contacts to zinc oxide and gallium oxide", "design": {"semiconductor": "ZnO", "face": "(10-10)", "contact": "Mg3La"}, "name": "Mg₃La on ZnO(10-10)", "semiconductor": "ZnO", "semiconductor_face": "(10-10)", "contact": "Mg3La", "contact_structure": "relaxed from COD 1539226", "contact_space_group": "Fm-3m", "spin": "none, so any magnetic order is left out", "terminating_element": null, "segregated_element": null, "method": "Periodic cells of alternating semiconductor and contact, each with two interfaces and its own orientation of the contact, which takes the strain. The learned potential PET-MAD chose each cell's endings and arrangement. Our DFT code then relaxed all but the semiconductor's middle in r²SCAN (PAW, 480 eV). A barrier joins r²SCAN's Fermi level to the bulk's HSE06 band edges through the electrostatic potential in that middle, with spin–orbit coupling in the valence edge. It and the interface energy are means of the cell's two interfaces. The interface energy is against the bulk semiconductor and the strained contact, whose strain energy is the learned potential's, at the chemical potentials given, which are in the middle of any range that is left free, and against the pure element for any added atoms. That with no reservoir has each cell at the potentials that favour it least, of those that the two crystals allow. A relaxation has settled once its forces are under 0.12 eV/Å and the next step promises under 0.03 eV, or once they are under 0.35 eV/Å and two steps have gained under 0.03 eV.", "check_against_measurements": {"summary": "This method failed its comparison with measurements on such contacts. Against published electron barriers of 28 contacts on ZnO and β-Ga₂O₃, it was 0.57 eV off (root mean square), and 0.28 eV too low on average. The difference between two contacts was 0.75 eV off, which is worse than the 0.25 eV of predicting none, as it makes barriers vary with the metal far more than measured ones do. Compounds and interface energies are unchecked. That comparison came before the search was made to favour stoichiometric faces, and a rerun of most of its cases was still worse than predicting none. The calculated gaps of ZnO and β-Ga₂O₃ are only 2.50 and 4.19 eV, against a measured 3.35 (as quoted in Allen's thesis, University of Canterbury, 2008) and 4.88 (as quoted by Mock et al., Physical Review B 96, 245205, 2017), so hole barriers are probably too low. So these values are this method's, and aren't known to be a real contact's.", "properties": {}}, "notes": ["every interface is clean and at 0 K; the search lets the outer 3 to 4 Å of each crystal mix, which for a reactive metal can take up most or all of the contact, as that may be only 11 Å thick", "the search is short and can miss the lowest arrangement, and the barriers have no image lowering or band bending", "the k-mesh is shifted to leave out the zone's centre, so states at a band's very edge aren't sampled; a negative barrier means that the Fermi level lies in the band, and its size is rough", "VASP supplied the band edges' small steps from the k-mesh to the true extrema, and the spin–orbit shift", "in choosing the cells, any more or less O than a stoichiometric face has was priced at whichever end of the semiconductor's range of chemical potentials favours it least"], "caution": "Some of these results are doubtful; see the notes after them.", "electron_barrier_eV": -0.35, "hole_barrier_eV": 2.85, "hse06_band_gap_eV": 2.5, "interface_energy_J_per_m2": -3.35, "interface_energy_with_no_reservoir_J_per_m2": -1.79, "values_are": "means over the cells", "cells_without_a_result": 0, "barrier_standard_error_eV": 0.27, "barrier_standard_error_is": "from the 0.27 eV by which such a contact's cells usually scatter", "chemical_potentials_against_the_elements_eV": {"Zn": -1.64, "O": -1.64, "Mg": -0.1, "La": -0.31}, "cells": [{"contact_face": "(111)", "contact_strains_percent": [5.8, -1.5], "area_angstrom2": 50.8, "formula": "La6Mg19O50Zn44", "electron_barrier_eV": -0.35, "hole_barrier_eV": 2.85, "interface_energy_J_per_m2": -3.35, "rough_electron_barriers_at_the_semiconductors_upper_and_lower_faces_from_the_field_in_its_middle_eV": [-0.23, -0.47], "k_mesh": [6, 4, 1], "largest_force_eV_per_angstrom": 0.055, "relaxation_settled": true, "thickest_mixed_layer_angstrom": 3.7, "contact_atoms": 25, "contact_atoms_over_3.6_angstrom_from_the_semiconductors": 7, "structure_from_the_learned_potential": {"lattice_angstrom": [[0.0, 5.226, 0.0], [-9.716, 0.0, 0.0], [-0.091, 2.023, 34.041]], "species": ["La", "Mg", "La", "Mg", "O", "Mg", "O", "Mg", "O", "Mg", "O", "Mg", "O", "Zn", "Zn", "O", "O", "Zn", "Zn", "O", "O", "Zn", "O", "Zn", "O", "O", "O", "Zn", "Zn", "Zn", "Zn", "O", "Zn", "O", "Zn", "O", "Zn", "O", "Zn", "O", "Zn", "O", "Zn", "O", "Zn", "O", "Zn", "O", "Zn", "O", "Zn", "O", "Zn", "O", "Zn", "O", "Zn", "O", "Zn", "O", "Zn", "O", "Zn", "O", "Zn", "O", "Zn", "O", "Zn", "O", "Zn", "O", "Zn", "O", "Zn", "O", "Zn", "O", "Zn", "Zn", "Zn", "O", "O", "O", "O", "O", "Zn", "Zn", "Zn", "O", "Zn", "Zn", "O", "Zn", "O", "O", "O", "Mg", "Zn", "La", "O", "La", "O", "Mg", "Mg", "Zn", "Mg", "O", "Mg", "Mg", "Mg", "La", "La", "Mg", "Mg", "Mg", "Mg", "Mg", "Mg"], "cartesian_positions_angstrom": [[-8.47, 0.008, -13.89], [-2.155, 0.031, -13.728], [-3.64, 2.63, -12.354], [-7.151, 2.445, -12.048], [-8.486, 0.966, -11.88], [-0.324, 2.273, -11.886], [-4.792, 3.099, -10.337], [-4.904, 5.101, -10.336], [-8.076, 3.204, -10.343], [-8.167, -0.046, -10.23], [-1.586, 3.004, -10.449], [-1.687, 5.021, -10.347], [-6.489, 0.551, -9.397], [-6.439, 2.526, -9.288], [-3.169, 2.439, -9.252], [-3.271, 0.483, -9.416], [-0.116, 0.511, -9.354], [-9.662, 2.487, -9.227], [-6.484, 5.19, -7.459], [-6.466, 3.206, -7.49], [-3.22, 3.185, -7.491], [-3.253, 5.169, -7.462], [-9.713, 3.196, -7.46], [-9.745, 5.179, -7.429], [-8.107, 0.598, -6.57], [-4.862, 0.599, -6.567], [-1.648, 0.593, -6.551], [-4.85, 2.577, -6.513], [-1.616, 2.566, -6.492], [-8.076, 2.578, -6.505], [-4.858, 0.002, -4.646], [-4.857, 3.248, -4.694], [-1.622, -0.001, -4.635], [-1.618, 3.247, -4.683], [-8.097, 0.004, -4.644], [-8.095, 3.25, -4.69], [-6.478, 2.62, -3.74], [-6.478, 0.64, -3.74], [-3.239, 2.62, -3.74], [-3.239, 0.64, -3.74], [0.0, 2.62, -3.74], [0.0, 0.64, -3.74], [-3.239, 0.008, -1.87], [-3.239, 3.253, -1.87], [0.0, 0.008, -1.87], [0.0, 3.253, -1.87], [-6.478, 0.008, -1.87], [-6.478, 3.253, -1.87], [-4.858, 2.62, -0.935], [-4.858, 0.64, -0.935], [-1.619, 2.62, -0.935], [-1.619, 0.64, -0.935], [-8.097, 2.62, -0.935], [-8.097, 0.64, -0.935], [-1.619, 0.008, 0.935], [-1.619, 3.253, 0.935], [-8.097, 0.008, 0.935], [-8.097, 3.253, 0.935], [-4.858, 0.008, 0.935], [-4.858, 3.253, 0.935], [-3.239, 2.62, 1.87], [-3.239, 0.64, 1.87], [0.0, 2.62, 1.87], [0.0, 0.64, 1.87], [-6.478, 2.62, 1.87], [-6.478, 0.64, 1.87], [0.0, 0.008, 3.74], [0.0, 3.253, 3.74], [-6.478, 0.008, 3.74], [-6.478, 3.253, 3.74], [-3.239, 0.008, 3.74], [-3.239, 3.253, 3.74], [-1.615, 2.61, 4.658], [-1.621, 0.626, 4.707], [-8.095, 2.628, 4.674], [-8.103, 0.646, 4.669], [-4.862, 2.629, 4.644], [-4.853, 0.657, 4.632], [-4.875, 5.202, 6.427], [-8.159, 5.217, 6.498], [-1.592, 5.194, 6.555], [-4.855, 3.234, 6.554], [-1.601, 3.21, 6.575], [-8.082, 3.232, 6.589], [-6.466, 0.634, 7.342], [-3.257, 0.597, 7.453], [-3.234, 2.564, 7.415], [-9.701, 2.581, 7.5], [-6.449, 2.611, 7.517], [-0.02, 0.599, 7.542], [-3.81, 5.045, 9.076], [-6.886, 5.207, 9.115], [-3.354, 3.194, 9.324], [-9.299, 5.246, 9.437], [-9.585, 3.209, 9.425], [-6.438, 3.224, 9.489], [-5.153, 0.552, 10.169], [-8.004, 2.308, 10.224], [-4.871, 2.517, 10.567], [-1.632, 2.914, 10.807], [-1.01, 0.663, 10.761], [-6.351, 5.001, 11.998], [-7.853, 1.663, 12.13], [-9.626, 0.67, 12.417], [-4.335, 2.271, 13.309], [0.282, 3.456, 13.35], [-7.318, 2.052, 14.103], [-5.669, 0.894, 13.957], [-2.96, 4.534, 14.959], [-6.076, 4.65, 15.304], [-1.548, 1.941, 14.636], [-4.578, 2.012, 16.613], [-9.431, 4.583, 16.07], [-7.759, 1.956, 17.07], [-3.3, 4.62, 18.174], [-6.524, 4.61, 18.588], [-1.23, 2.019, 17.594], [-5.245, 2.058, 20.105], [-10.361, 4.667, 19.289]]}, "structure_relaxed_in_r2scan": {"lattice_angstrom": [[0.0, 5.226, 0.0], [-9.716, 0.0, 0.0], [0.081, 1.981, 34.202]], "species": ["La", "Mg", "La", "Mg", "O", "Mg", "O", "Mg", "O", "Mg", "O", "Mg", "O", "Zn", "Zn", "O", "O", "Zn", "Zn", "O", "O", "Zn", "O", "Zn", "O", "O", "O", "Zn", "Zn", "Zn", "Zn", "O", "Zn", "O", "Zn", "O", "Zn", "O", "Zn", "O", "Zn", "O", "Zn", "O", "Zn", "O", "Zn", "O", "Zn", "O", "Zn", "O", "Zn", "O", "Zn", "O", "Zn", "O", "Zn", "O", "Zn", "O", "Zn", "O", "Zn", "O", "Zn", "O", "Zn", "O", "Zn", "O", "Zn", "O", "Zn", "O", "Zn", "O", "Zn", "Zn", "Zn", "O", "O", "O", "O", "O", "Zn", "Zn", "Zn", "O", "Zn", "Zn", "O", "Zn", "O", "O", "O", "Mg", "Zn", "La", "O", "La", "O", "Mg", "Mg", "Zn", "Mg", "O", "Mg", "Mg", "Mg", "La", "La", "Mg", "Mg", "Mg", "Mg", "Mg", "Mg"], "cartesian_positions_angstrom": [[-8.466, 0.087, -13.841], [-2.18, 0.067, -13.834], [-3.819, 2.696, -12.438], [-7.287, 2.515, -12.075], [-8.604, 1.007, -11.838], [-0.464, 2.298, -11.978], [-4.758, 3.139, -10.352], [-4.924, 5.143, -10.352], [-8.037, 3.246, -10.329], [-8.172, -0.016, -10.217], [-1.559, 3.04, -10.441], [-1.676, 5.033, -10.325], [-6.491, 0.591, -9.396], [-6.42, 2.567, -9.309], [-3.142, 2.458, -9.289], [-3.28, 0.501, -9.428], [-0.121, 0.538, -9.338], [-9.632, 2.514, -9.27], [-6.476, 5.218, -7.476], [-6.451, 3.231, -7.493], [-3.21, 3.198, -7.51], [-3.251, 5.184, -7.49], [-9.704, 3.211, -7.476], [-9.746, 5.196, -7.436], [-8.102, 0.617, -6.567], [-4.854, 0.615, -6.566], [-1.652, 0.606, -6.547], [-4.836, 2.594, -6.526], [-1.606, 2.581, -6.51], [-8.07, 2.599, -6.521], [-4.858, 0.006, -4.665], [-4.855, 3.25, -4.687], [-1.623, 0.001, -4.653], [-1.618, 3.248, -4.678], [-8.097, 0.008, -4.665], [-8.095, 3.252, -4.682], [-6.478, 2.62, -3.74], [-6.478, 0.64, -3.74], [-3.239, 2.62, -3.74], [-3.239, 0.64, -3.74], [0.0, 2.62, -3.74], [0.0, 0.64, -3.74], [-3.239, 0.008, -1.87], [-3.239, 3.253, -1.87], [0.0, 0.008, -1.87], [0.0, 3.253, -1.87], [-6.478, 0.008, -1.87], [-6.478, 3.253, -1.87], [-4.858, 2.62, -0.935], [-4.858, 0.64, -0.935], [-1.619, 2.62, -0.935], [-1.619, 0.64, -0.935], [-8.097, 2.62, -0.935], [-8.097, 0.64, -0.935], [-1.619, 0.008, 0.935], [-1.619, 3.253, 0.935], [-8.097, 0.008, 0.935], [-8.097, 3.253, 0.935], [-4.858, 0.008, 0.935], [-4.858, 3.253, 0.935], [-3.239, 2.62, 1.87], [-3.239, 0.64, 1.87], [0.0, 2.62, 1.87], [0.0, 0.64, 1.87], [-6.478, 2.62, 1.87], [-6.478, 0.64, 1.87], [0.0, 0.008, 3.74], [0.0, 3.253, 3.74], [-6.478, 0.008, 3.74], [-6.478, 3.253, 3.74], [-3.239, 0.008, 3.74], [-3.239, 3.253, 3.74], [-1.614, 2.607, 4.667], [-1.625, 0.623, 4.705], [-8.094, 2.626, 4.688], [-8.103, 0.642, 4.671], [-4.862, 2.626, 4.65], [-4.854, 0.654, 4.632], [-4.893, 5.196, 6.435], [-8.156, 5.223, 6.518], [-1.615, 5.19, 6.566], [-4.872, 3.228, 6.545], [-1.617, 3.208, 6.572], [-8.089, 3.234, 6.585], [-6.47, 0.632, 7.364], [-3.28, 0.59, 7.466], [-3.251, 2.56, 7.428], [-9.71, 2.59, 7.515], [-6.459, 2.61, 7.548], [-0.039, 0.609, 7.519], [-3.878, 5.055, 9.097], [-6.916, 5.221, 9.157], [-3.391, 3.213, 9.304], [-9.324, 5.265, 9.425], [-9.607, 3.229, 9.407], [-6.451, 3.234, 9.47], [-5.2, 0.578, 10.186], [-8.024, 2.387, 10.278], [-4.895, 2.55, 10.623], [-1.673, 2.937, 10.794], [-0.982, 0.716, 10.731], [-6.324, 5.084, 12.093], [-7.856, 1.699, 12.161], [-9.626, 0.696, 12.41], [-4.287, 2.3, 13.432], [0.344, 3.492, 13.273], [-7.34, 2.081, 14.186], [-5.676, 0.973, 14.0], [-2.867, 4.632, 15.067], [-5.95, 4.758, 15.415], [-1.478, 2.016, 14.662], [-4.481, 2.124, 16.801], [-9.262, 4.591, 16.024], [-7.656, 1.963, 17.233], [-3.123, 4.722, 18.294], [-6.401, 4.645, 18.737], [-1.071, 2.047, 17.643], [-5.15, 2.039, 20.161], [-10.105, 4.692, 19.318]]}}], "notes_on_the_results": {"notes": ["in cell 1 one or more of the contact's atoms have at least four O neighbours, as in their oxide, which the mixed layer's thickness can miss; the barrier is that of this reacted interface", "in cell 1 the two interfaces together hold much more O than the semiconductor's formula gives, as the search could add and remove atoms; a real contact with less O to draw on could have another barrier", "at electron barriers under 0.37 eV the Fermi level is inside r²SCAN's own conduction band, whose electrons may hold the barrier up", "in its cell the two crystals have mixed, so the interface isn't abrupt: the barrier there is that of the mixed layer found, and not of the contact's own crystal and face, and the interface energy includes the heat of that reaction, as far as this thin cell and short search let it go", "the search could add or remove atoms at the chemical potentials given, as if from a reservoir, and the interface energy includes what that gained; had the two crystals been their only source, with pure elements left over, the same cells would give −1.79 J/m², or less if those elements reacted in turn"]}, "run_times": ["structure search with the learned potential PET-MAD (119 atoms): 473 s on 16 vCPUs (AMD EPYC).", "r²SCAN relaxation in our DFT code (119 atoms): 209 s on 16 vCPUs (Intel Xeon).", "r²SCAN single point in our DFT code (119 atoms): 583 s on 16 vCPUs (Intel Xeon)."]}